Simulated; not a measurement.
{"formula": "YbRu2", "space_group": "P6_3/mmc", "property": "orbital make-up of the electronic states", "method": {"name": "r²SCAN, with Löwdin's projections of the states", "program": "our DFT code", "known_error": "In our tests on 61 crystals, our DFT code and VASP agreed within 0.05 eV on a centre and 1 point on a share nine times in ten, but another choice of orbitals often changes a share by 10 to 60% of itself, and typically moves a centre by 0.1 eV, or by 0.3 for an early metal's d and 0.7 for a metal's p."}, "notes": ["Our DFT code projects the states on free atoms' orbitals, made orthogonal by Löwdin's method, and our own script averages over energy, so counts and shares are approximate.", "A shell's centre is the mean energy of the middle 80% of its filled states, over all its element's atoms, and its marks are the means around their 10% and 90% points. Its count includes its share of the bonds, so a formally empty shell has one too.", "Energies are from the Fermi level, and states are counted down to −12 eV, or −17 for Yb 5d. A shell may have gaps between its marks, so its centre is a mean and needn't be a level. Weight in a distant band can pull a mark far out, and the centre too.", "Densities of states are of both spins, and are converged to about 5%, except beside narrow peaks and in dips. Those at the Fermi level are averaged over about 0.1 eV, so beside a steep edge they take in its tail.", "The rest of the states lies in shells that aren't named, such as most elements' outer s, or in no orbital, as between the atoms. Most metals' empty p shells aren't projected on, so their neighbours' counts and shares take in part of that weight.", "The d shell of Yb is wide enough to take in part of the neighbours' states, so its weight in the filled states and at the Fermi level can be too high.", "These states are calculated without spin–orbit coupling, which would split Yb 4f.", "The remaining notes are on the crystal's structure and ground state.", "One compound that might be among its lowest competing phases, Yb₇Ru₃ (structure by analogy, space group Pnma, with 40 atoms in its primitive cell), went uncalculated, so the energy above the hull may be too low.", "r²SCAN binds trivalent Yb too weakly, by about 0.6 eV for each Yb atom beyond its usual error, and divalent YbCl₂ by 0.4, in our tests against measurement. It also puts Yb's filled 4f levels too high, which narrows the gap of a compound of divalent Yb or closes it."], "caution": "The crystal's structure or ground state is in some doubt; see the notes after the results.", "structure": {"cell": {"a": 5.215, "c": 8.784}, "sites": [["Yb", "4f", "1/3", "2/3", 0.0661], ["Ru", "2a", 0, 0, 0], ["Ru", "6h", 0.8287, 0.6574, 0.25]], "relaxed_in": "r²SCAN", "starting_structure": "a calculated one from the Materials Project"}, "values": {"filled_shells": {"Yb 5d": {"electrons_per_atom": 2.0, "centre_eV": -2.45, "lower_mark_eV": -4.4, "upper_mark_eV": -0.6}, "Yb 4f": {"electrons_per_atom": 13.5, "centre_eV": -0.87, "lower_mark_eV": -1.4, "upper_mark_eV": -0.4}, "Ru 4d": {"electrons_per_atom": 7.2, "centre_eV": -2.54, "lower_mark_eV": -4.4, "upper_mark_eV": -0.6}}, "states_at_the_fermi_level_per_eV_per_atom": 1.71, "mean_states_per_eV_per_atom_in_ranges_from_the_fermi_level": {"−1.5 to 0 eV": 3.83, "−0.3 to 0 eV": 1.84, "0 to 0.3 eV": 1.47, "0 to 1.5 eV": 0.92}, "shares_at_the_fermi_level_percent": {"Yb 4f": 49, "Ru 4d": 42, "Yb 5d": 6, "the rest": 3}, "states_at_the_fermi_level_per_eV_per_atom_of_its_element": {"Yb 5d": 0.29, "Yb 4f": 2.54, "Ru 4d": 1.07}}, "ground_state": {"method": "r²SCAN", "program": "our DFT code", "energy_above_hull_meV_per_atom": 0, "magnetic_order": "ferromagnetic", "kind_of_order_is_decided_in_this_method": false}, "notes_on_the_results": {"notes": ["Within 1.5 eV of the Fermi level the density of states, per eV and atom and averaged over about 0.1 eV, is highest (9.69) at −0.95 eV. It stays above half of that from −1.13 to −0.83 eV. Within 1.5 eV of the Fermi level it is lowest (0.59) at +0.85 eV.", "The remaining notes are on the crystal's structure and ground state.", "Learned potentials relaxed some other structures of this formula and put them higher, and DFT didn't calculate them, so one may still be lower.", "The magnetic order is undecided, since the lowest states are too close to rank with confidence. DFT often gives a metal weak moments that the real one lacks, so this one's may not be real.", "Spin–orbit coupling takes the ground state's density of states at the Fermi level from 1.71 to 2.35 per eV per atom. So large a change may come from a sharp peak, and is then unreliable."]}, "run_times": {"this_property": ["Our DFT code, r²SCAN single point with density of states (12 atoms, 256 k-points, 1,800-point k-mesh for the density of states, spin-polarised): 75 s on 16 vCPUs (AMD EPYC)."]}}